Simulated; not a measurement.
{"film": "amorphous CaMgSi₂O₆", "guest": "In", "charge": "+1", "method": "Plane-wave PAW DFT in our DFT code, at Γ, in fixed periodic cells with one added atom of the guest. Many starts were proposed by a learned potential, and r²SCAN found every structure here, with a cutoff of 330 eV, coarse grids and a held total spin. Energies are single points at those structures, with a free spin and the program's search for lower electronic states, in r²SCAN, r²SCAN+rVV10 and PBEsol at 570 eV, and in HSE06 and DD-PBE0 at 510 eV. (The cutoffs are smooth, and the program's warnings quote their upper ends, 10% higher.) Another method may prefer another site, spin or path than r²SCAN's. DD-PBE0 is PBE0 with 1/ε∞ of exact exchange, here 0.38. A full shell with a wide gap was tested for a magnetic state only in r²SCAN. There is no spin–orbit coupling, and no thermal or zero-point term. A cell's highest filled and lowest empty Kohn–Sham levels are given where they lie at the guest, shifted for its images, which can put them outside the gap.", "cells": "The film is modelled by 6 periodic cells, with no surface, which were chosen from 8 for a low energy, a wide gap and few dangling bonds. First the learned potential PET-MAD-S 1.6 quenched them from the melt at a median rate of about 70 K/ps, with springs to keep hot anions from pairing. r²SCAN, in an earlier build of our DFT code, then aged each by keeping whichever of over 100 local disturbances lowered it, and r²SCAN+rVV10 relaxed it to zero stress. This record uses 2 of them.", "check_against_measurements": "This film and charge haven't been checked. In the method's main check, which it missed, singly charged ions' barriers in SiO₂ and As₂Se₃ were about a quarter too low. Six looser comparisons were from 56% too low to 31% too high, and four disputed or doubtful measurements were missed by factors of 2 to 9.", "known_errors": "Cells' barriers scatter by a median 21% of their mean. A missed chain leaves a barrier too high, and a missed site too low. Searched twice as hard from another seed, 11 barriers under 2.8 eV moved by a mean of 7% (37% at worst). Higher ones are usually too high: 11 moved by a mean of 12% (39% at worst), mostly downwards. The RPA, at r²SCAN's structures, differed from 113 full shells' barriers by a mean of 4%, and VASP's r²SCAN from 14 barriers by 1%. In cells four times as large, 9 barriers at charge +1 moved by a mean of 1.4%, and 3 other saddles weren't found again. Real films have rarer and deeper traps, and other defects, than a few small cells do.", "film_alone": {"atoms_in_a_cell": {"Ca": 11, "Mg": 11, "O": 66, "Si": 22}, "density_g_per_cm3": 2.88, "r²SCAN_permittivity_at_Γ_as_a_median_of_three_cells": {"static": 7.91, "optical": 2.63}, "gap_at_Γ_eV": {"r²SCAN": 4.8, "r²SCAN+rVV10": 4.7, "PBEsol": 4.13, "HSE06": 5.9, "DD-PBE0": 7.95}}, "definitions": "A cell's barrier is the highest top on the lowest chain of hops found that takes the guest from its lowest site to a site at least 10 Å away, and counts from the lowest site. The search, in r²SCAN, pulled the guest from the low sites in many directions, ran elastic bands between some of them, converged the saddles that mattered, and relaxed to both sides of each. The other methods were run only at the first site and r²SCAN's one or two highest tops, so they can miss their own highest. It's that atom's own barrier, with no field and no other defect. The charge is the whole cell's, and the barrier has no correction for its images. The film's strain energy is that of its atoms as they stand, with the guest taken away, over the untouched film. Its lasting change compares the last site with the first, each emptied and relaxed. Two of the film's atoms count as bonded up to 0.33 Å over their covalent radii's sum, unless both are Si, Ge, B or P and they share two or more N, O or C neighbours. A bond is listed as broken or made only if their distance also changes by over 0.5 Å, and a metal's contacts with metals, Si or Ge aren't listed.", "this_charge's_mean_energy_over_the_stablest_at_mid-gap_eV": {"r²SCAN": 0.25, "HSE06": 0.85}, "mean_barrier_eV": {"r²SCAN": 2.35, "r²SCAN+rVV10": 2.37, "PBEsol": 2.15, "HSE06": 2.3, "DD-PBE0": 2.27}, "methods_spread_percent_of_r²SCAN's": 9, "methods_agree_on_the_cells'_order": true, "rates": {"about": "log₁₀ of the rate a second of such a move, from each method's mean barrier, with an assumed prefactor of 10¹³ a second, no field, and the film and the charge unchanged. An error of 0.2 eV is 1.5 powers of ten at 400 °C.", "100 °C": {"r²SCAN": -18.7, "r²SCAN+rVV10": -19.0, "PBEsol": -16.0, "HSE06": -18.1, "DD-PBE0": -17.7, "r²SCAN's_slowest_and_fastest_cells": [-19.4, -18.2]}, "400 °C": {"r²SCAN": -4.6, "r²SCAN+rVV10": -4.7, "PBEsol": -3.1, "HSE06": -4.2, "DD-PBE0": -4.0, "r²SCAN's_slowest_and_fastest_cells": [-4.9, -4.3]}}, "by_cell": {"cell 1": {"search": "18 paths that a learned potential proposed, 171 pulls and 3 bands met 100 sites and 61 converged saddles, in 9,369 force calls, of which the last 3,643 gained little or nothing.", "barrier_eV": {"r²SCAN": 2.4, "r²SCAN+rVV10": 2.41, "PBEsol": 2.23, "HSE06": 2.34, "DD-PBE0": 2.32}, "r²SCAN": {"lowest_site": {"film's_bonds_changed": {"broken": {"Ca–O": 4, "Mg–O": 1}, "made": {"Ca–O": 5, "Mg–O": 1}}, "neighbours_Å": "O 2.41, O 2.45", "guest's_Bader_charge_e": 0.84, "cell's_moment_μB": 0, "highest_filled_level": {"over_the_film's_valence_edge_eV": 1.21, "share_on_the_guest": 0.48}, "film's_strain_energy_eV": 0.9, "atoms_within_3.6_Å_of_the_guest_xyz": "O 0.08 0.64 -2.32; O -2.18 1.09 -0.21; O 2.04 -1.86 -0.81; O 1.18 2.58 -0.72; O 0.22 0.72 2.85; O 0.85 -2.38 1.67; Si 0.70 2.13 -2.17; O -1.31 -2.85 -0.13; Ca -1.88 1.45 2.18; O 3.37 0.05 0.38; Si 1.98 -2.81 0.57; Mg 0.77 -1.18 3.19; Ca -2.20 1.05 -2.62"}, "highest_top": {"distance_from_the_lowest_site_Å": 9.8, "film's_bonds_changed_since_then": {"broken": {"Ca–O": 7, "Mg–O": 2}, "made": {"Ca–O": 4, "Mg–O": 1}}, "neighbours_Å": "O 2.21, O 2.48, O 2.64, Ca 3.24", "guest's_Bader_charge_e": 0.85, "cell's_moment_μB": 0, "highest_filled_level": {"over_the_film's_valence_edge_eV": 1.33, "share_on_the_guest": 0.44}, "film's_strain_energy_eV": 2.83, "atoms_within_3.6_Å_of_the_guest_xyz": "O -1.29 -1.56 0.87; O 2.39 -0.55 0.36; O 0.14 2.10 -1.60; O -2.49 -0.39 -1.00; O 0.85 -0.50 2.63; Si -2.76 -1.03 0.51; Si 2.10 -1.21 1.86; O 0.67 -1.09 -2.96; Ca 0.24 2.81 1.60; O -1.94 2.49 1.05; Ca 1.76 0.97 -2.69; Mg -0.51 -2.19 2.49; O 1.52 -2.71 1.70"}, "hops": [{"top_eV": 1.71, "neighbours_at_the_top_Å": "O 2.32, O 2.51, O 2.58, Ca 2.82", "next_site_eV": 0.23, "neighbours_there_Å": "O 2.31, O 2.57, Si 2.97, Ca 3.31", "guest_moves_Å": 3.8, "film's_largest_move_Å": 3.3, "lesser_sites_passed": 4}, {"top_eV": 0.9, "neighbours_at_the_top_Å": "O 2.38, O 2.52, O 2.54", "next_site_eV": 0.59, "neighbours_there_Å": "O 2.26, O 2.31, O 2.56, Ca 3.17", "guest_moves_Å": 2.2, "film's_largest_move_Å": 1.2, "lesser_sites_passed": 1}, {"top_eV": 1.18, "neighbours_at_the_top_Å": "O 2.22, O 2.24, O 2.47, Ca 2.95", "next_site_eV": 0.83, "neighbours_there_Å": "O 2.14, O 2.34, O 2.40, Ca 3.03", "guest_moves_Å": 0.9, "film's_largest_move_Å": 2.2}, {"top_eV": 1.15, "neighbours_at_the_top_Å": "O 2.14, O 2.39, Ca 2.98", "next_site_eV": 0.94, "neighbours_there_Å": "O 2.22, O 2.58, O 2.66, Ca 3.06", "guest_moves_Å": 1.6, "film's_largest_move_Å": 1.2, "lesser_sites_passed": 1}, {"top_eV": 1.62, "neighbours_at_the_top_Å": "O 2.32, O 2.48, O 2.56, O 2.67, Ca 3.08", "next_site_eV": 0.26, "neighbours_there_Å": "O 2.46, O 2.48", "guest_moves_Å": 1.8, "film's_largest_move_Å": 2.9, "lesser_sites_passed": 2}, {"top_eV": 2.4, "neighbours_at_the_top_Å": "O 2.21, O 2.48, O 2.64, Ca 3.24", "next_site_eV": 0.83, "neighbours_there_Å": "O 2.37, O 2.51, O 2.66, Ca 3.42", "guest_moves_Å": 3.8, "film's_largest_move_Å": 3.6}], "film's_bonds_changed_at_the_end": {"broken": {"Ca–O": 7, "Mg–O": 1}, "made": {"Ca–O": 7}}, "lasting_change_in_the_film_eV": 0.36}}, "cell 2": {"search": "4 paths that a learned potential proposed, 164 pulls and 5 bands met 83 sites and 22 converged saddles, in 7,350 force calls, of which the last 3,742 gained little or nothing.", "barrier_eV": {"r²SCAN": 2.31, "r²SCAN+rVV10": 2.33, "PBEsol": 2.08, "HSE06": 2.25, "DD-PBE0": 2.22}, "r²SCAN": {"lowest_site": {"film's_bonds_changed": {"made": {"Ca–O": 2}}, "neighbours_Å": "O 2.28, O 2.48, O 2.58, O 2.63, Mg 3.19", "guest's_Bader_charge_e": 0.79, "cell's_moment_μB": 0, "highest_filled_level": {"over_the_film's_valence_edge_eV": 0.61, "share_on_the_guest": 0.47}, "lowest_empty_level": {"over_the_film's_valence_edge_eV": 4.39, "share_on_the_guest": 0.34}, "film's_strain_energy_eV": 1.03, "atoms_within_3.6_Å_of_the_guest_xyz": "O 1.55 1.61 -0.49; O -0.66 0.95 -2.19; O -1.29 -0.03 2.23; O -0.38 2.34 1.12; Mg 1.42 0.91 -2.34; O -1.19 -2.45 1.18; Si 0.94 2.84 0.34; Si -2.23 -1.25 1.61; Mg 2.53 -1.81 -0.71; O -3.13 -0.74 0.43; O 2.94 -0.89 1.10; O 0.93 -1.27 2.87; O 1.32 -3.20 0.18; Si -0.23 -0.30 3.48; Si -0.26 -3.48 0.31; O 3.01 -0.14 -1.85"}, "highest_top": {"distance_from_the_lowest_site_Å": 5.2, "film's_bonds_changed_since_then": {"broken": {"Ca–O": 2}, "made": {"Ca–O": 1, "Mg–O": 2}}, "neighbours_Å": "O 2.26, O 2.27, O 2.36, O 2.56, Mg 2.85, Ca 2.90, Ca 3.27", "guest's_Bader_charge_e": 0.79, "cell's_moment_μB": 0, "highest_filled_level": {"over_the_film's_valence_edge_eV": 1.03, "share_on_the_guest": 0.4}, "film's_strain_energy_eV": 2.61, "atoms_within_3.6_Å_of_the_guest_xyz": "O -0.94 0.70 -1.93; O 1.67 1.53 -0.24; O -2.18 0.07 0.91; O -0.63 2.42 0.54; O 1.94 -1.92 0.04; Mg -2.28 1.65 -0.48; Ca -0.69 -1.72 2.23; Si 0.87 2.90 0.28; Mg 1.20 -2.25 -1.70; Si 0.28 0.65 -3.00; O 1.64 -1.05 2.49; Ca -2.28 -1.93 -1.33; O 1.04 -0.79 -3.00; Si 2.73 -1.29 1.28; Si 3.27 1.18 -0.41; O 1.41 1.78 -2.77"}, "hops": [{"top_eV": 2.31, "neighbours_at_the_top_Å": "O 2.26, O 2.27, O 2.36, O 2.56, Mg 2.85, Ca 2.90, Ca 3.27", "next_site_eV": 1.85, "neighbours_there_Å": "O 2.18, O 2.42, O 2.53, Ca 3.08", "guest_moves_Å": 6.1, "film's_largest_move_Å": 1.8, "lesser_sites_passed": 5}, {"top_eV": 2.2, "neighbours_at_the_top_Å": "O 2.10, O 2.31, O 2.48, Ca 2.92, Mg 2.93", "next_site_eV": 1.55, "neighbours_there_Å": "O 2.18, O 2.30, O 2.67, O 2.68, Ca 2.85, Ca 3.23", "guest_moves_Å": 2.8, "film's_largest_move_Å": 1.7, "lesser_sites_passed": 2}, {"top_eV": 2.03, "neighbours_at_the_top_Å": "O 2.20, O 2.58, Mg 2.85, Ca 3.01, Ca 3.12", "next_site_eV": 1.03, "neighbours_there_Å": "O 2.12, O 2.40, Ca 2.89, Ca 3.14", "guest_moves_Å": 3.0, "film's_largest_move_Å": 1.2, "lesser_sites_passed": 1}], "film's_bonds_changed_at_the_end": {"broken": {"Ca–O": 4, "Mg–O": 1}, "made": {"Ca–O": 1, "Mg–O": 2}}, "lasting_change_in_the_film_eV": 0.0}}}, "doubts": ["Some of these results are doubtful; see the notes after them."], "notes_on_the_results": {"doubts": ["In the single step over the highest top in cell 2, one of the film's atoms moves 1.0 Å, and the guest only 0.1 Å. That may be what frees the guest, or a lower chain may avoid it."]}, "run_times": ["further relaxations at one charge, in r²SCAN at the searches' cutoff, in our DFT code, 2 runs (111 atoms): 2,766 to 3,095 s each on 8 vCPUs (Intel Xeon).", "a stretch of the search for hops, in r²SCAN at the searches' cutoff, in our DFT code, 4 runs (111 atoms): 3,134 to 4,983 s each on 16 vCPUs (AMD EPYC, Intel Xeon).", "searches for saddles and their ends with a learned potential, and not DFT, 4 runs (111 atoms): 364 to 876 s each on one shared H100.", "saddles from proposed paths, in r²SCAN at the searches' cutoff, in our DFT code, 2 runs (111 atoms): 1,354 to 14,804 s each on 8 vCPUs (AMD EPYC, Intel Xeon).", "single points in r²SCAN, with the search for lower states, in our DFT code, 6 runs (110 to 111 atoms): 79 to 897 s each on 8 vCPUs (AMD EPYC, AMD EPYC 9755, Intel Xeon).", "single points in r²SCAN, then r²SCAN+rVV10, then PBEsol, with the search for lower states, in our DFT code, 5 runs (111 atoms): 69 to 202 s each on 8 vCPUs (AMD EPYC, AMD EPYC 9755, Intel Xeon).", "single points in HSE06, then DD-PBE0, with the search for lower states, in our DFT code, 5 runs (111 atoms): 15 to 21 s each on one H100.", "relaxations of the film with the guest taken out, in r²SCAN at the searches' cutoff, in our DFT code, 2 runs (110 atoms): 229 to 295 s each on 4 vCPUs (AMD EPYC 9755)."]}